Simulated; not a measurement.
{"formula": "CoNb4S8", "space_group": "P6_3/mmc", "property": "orbital make-up of the electronic states", "method": {"name": "r²SCAN, with Löwdin's projections of the states", "program": "our DFT code", "known_error": "In our tests on 61 crystals, our DFT code and VASP agreed within 0.05 eV on a centre and 1 point on a share nine times in ten, but another choice of orbitals often changes a share by 10 to 60% of itself, and typically moves a centre by 0.1 eV, or by 0.3 for an early metal's d and 0.7 for a metal's p."}, "notes": ["Our DFT code projects the states on free atoms' orbitals, made orthogonal by Löwdin's method, and our own script averages over energy, so counts and shares are approximate.", "A shell's centre is the mean energy of the middle 80% of its filled states, over all its element's atoms, and its marks are the means around their 10% and 90% points. Its count includes its share of the bonds, so a formally empty shell has one too.", "Energies are from the Fermi level, and states are counted down to −12 eV, or −17 for Nb 4d and S 3p. A shell may have gaps between its marks, so its centre is a mean and needn't be a level. Weight in a distant band can pull a mark far out, and the centre too.", "Densities of states are of both spins, and are converged to about 5%, except beside narrow peaks and in dips. Those at the Fermi level are averaged over about 0.1 eV, so beside a steep edge they take in its tail.", "The rest of the states lies in shells that aren't named, such as most elements' outer s, or in no orbital, as between the atoms. Most metals' empty p shells aren't projected on, so their neighbours' counts and shares take in part of that weight.", "The remaining notes are on the crystal's structure and ground state.", "Without a U, r²SCAN can turn an insulating sulfide or selenide with moments into a metal, as r²SCAN did GaV₄S₈ in our tests, though most such metals had no gap in HSE06 either.", "r²SCAN can give a metal moments that are too large, or that the real one lacks, and can choose the wrong order."], "structure": {"cell": {"a": 6.693, "c": 11.975}, "sites": [["Co", "2a", 0, 0, 0], ["Nb", "2b", 0, 0, 0.25], ["Nb", "6h", 0.4929, 0.9858, 0.25], ["S", "4f", "1/3", "2/3", 0.1166], ["S", "12k", 0.1667, 0.3334, 0.621]], "relaxed_in": "r²SCAN", "starting_structure": "a calculated one from the Materials Project"}, "values": {"filled_shells": {"Co 3d": {"electrons_per_atom": 7.6, "centre_eV": -2.3, "lower_mark_eV": -4.8, "upper_mark_eV": -0.8}, "Nb 4d": {"electrons_per_atom": 4.1, "centre_eV": null, "lower_mark_eV": null, "upper_mark_eV": -0.4}, "S 3p": {"electrons_per_atom": 4.4, "centre_eV": -3.64, "lower_mark_eV": -5.7, "upper_mark_eV": -1.6}}, "states_at_the_fermi_level_per_eV_per_atom": 0.32, "mean_states_per_eV_per_atom_in_ranges_from_the_fermi_level": {"−1.5 to 0 eV": 0.56, "−0.3 to 0 eV": 0.5, "0 to 0.3 eV": 0.3, "0 to 1.5 eV": 0.19}, "shares_at_the_fermi_level_percent": {"Nb 4d": 66, "S 3p": 23, "Co 3d": 7, "the rest": 5}, "states_at_the_fermi_level_per_eV_per_atom_of_its_element": {"Co 3d": 0.28, "Nb 4d": 0.69, "S 3p": 0.12}}, "ground_state": {"method": "r²SCAN", "program": "our DFT code", "energy_above_hull_meV_per_atom": 0, "magnetic_order": "antiferromagnetic"}, "notes_on_the_results": {"notes": ["Part of Nb 4d lies far down, among the s bands, which pull its lower mark down to −9.2 eV, and can pull its centre too, which comes out at −3.09 eV, so neither is given as a value.", "Within 1.5 eV of the Fermi level the density of states, per eV and atom and averaged over about 0.1 eV, is highest (0.82) at −0.95 eV. It stays above half of that from −1.28 to −0.08 eV. Within 1.5 eV of the Fermi level it is lowest (0.022) at +1.25 eV."]}, "run_times": {"this_property": ["Our DFT code, r²SCAN single point with density of states (26 atoms, 108 k-points, 864-point k-mesh for the density of states, spin-polarised): 1.8 min on 16 vCPUs (AMD EPYC)."]}}